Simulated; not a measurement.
{"formula": "La2MgPtO6", "space_group": "R-3", "property": "lattice thermal conductivity", "of": {"temperature_K": 300}, "method": {"name": "the phonons' Boltzmann equation with three-phonon, four-phonon and isotope scattering, and wave-like tunnelling between branches, on forces from r²SCAN", "program": "The DFT code, phono3py 4.13 and FourPhonon 1.3, with our own scripts for the force constants", "known_error": "In our test of r²SCAN near 300 K on 7 crystals with such strongly damped phonons, it was typically a factor of 1.4 from the measured value, and mostly too low."}, "notes": ["The crystal is taken as perfectly ordered, and any mixing of its elements on one kind of site, as in a solid solution, would usually lower the conductivity, and greatly if their masses differ widely.", "The conductivity is a mean over directions, for the perfect lattice as it is at 0 K, whether or not that survives to this temperature.", "The force constants were fitted to the forces in 142 randomly displaced supercells, with Born charges found by perturbation theory with r²SCAN.", "The strongest bonds set the cubic forces' share, which says little of a loosely held atom.", "The carriers' medians are weighted by the heat that each mode carries, and that of the free path needn't be the product of the other two. These medians follow whichever modes still carry the heat, so more scattering can raise them.", "Branches are counted from the lowest at each wavevector.", "The phonons' mesh has 1,215 wavevectors, and a listed mode's share of the heat is that of all its equivalent wavevectors together. The modes nearest Γ also stand for the longer waves that the mesh misses, so their shares, and those of the lowest frequencies, depend on the mesh. The four-phonon rates are sampled at random, so the lifetime and share of a mode that is scattered mostly that way can be far off.", "Tunnelling between branches is in the conductivity, and is left out of the shares of the heat and of the medians.", "Wavevectors q are in the reciprocal axes of the conventional cell.", "The values leave out spin–orbit coupling.", "The remaining notes are on the crystal's structure and ground state.", "In our tests on compounds of Rh, Ir, Pd, Pt or Au with oxygen or a halogen, the gap in r²SCAN was typically 30 to 50% narrower than HSE06's, which may itself be too wide."], "caution": "Some of these results are doubtful; see the notes after them.", "structure": {"cell": {"a": 5.666, "c": 13.361}, "sites": [["La", "6c", 0, 0, 0.2508], ["Mg", "3a", 0, 0, 0], ["Pt", "3b", 0, 0, 0.5], ["O", "18f", 0.0028, 0.4247, 0.2496]], "relaxed_in": "r²SCAN", "starting_structure": "a calculated one from the Alexandria database"}, "values": {"conductivity_W_per_m_K": 1.8, "conductivity_by_axis_W_per_m_K": {"a": 1.7, "b": 1.7, "c": 1.9}, "isotopically_pure_conductivity_W_per_m_K": 1.8, "conductivity_in_100_nm_grains_W_per_m_K": 1.7, "conductivity_by_axis_within_one_100_nm_grain_W_per_m_K": {"a": 1.6, "b": 1.6, "c": 1.8}, "frequency_below_which_heat_is_carried_in_100_nm_grains_cm-1": {"50%": 100, "90%": 578}, "percent_of_heat_by_the_lowest_three_branches_in_100_nm_grains": 45, "lattice_thermal_diffusivity_mm2_per_s": 0.66, "isochoric_heat_capacity_MJ_per_m3_K": 2.66, "heat_carriers": {"median_free_path_nm": 1.9, "median_speed_km_per_s": 2.2, "median_lifetime_ps": 1.1, "percent_of_heat_capacity_that_carries_half_the_heat": 4.6}, "frequency_below_which_heat_is_carried_cm-1": {"50%": 90, "90%": 481}, "percent_of_heat_by_frequency_cm-1": {"0 to 100": 53, "100 to 200": 21, "200 to 300": 5, "300 to 400": 7, "400 to 500": 4, "500 to 600": 3, "600 to 700": 7}, "percent_of_heat_by_branch": {"1": 20, "2": 22, "3": 6, "4": 3, "5": 6, "6": 4, "7 to 30": 39}, "modes_that_carry_the_most_heat": [{"branch": 1, "at": "q = (1/9, 0, 0)", "equivalent_wavevectors": 6, "frequency_cm-1": 22, "speed_km_per_s": 2.9, "lifetime_ps": 13, "percent_of_heat": 2.9}, {"branch": 2, "at": "q = (1/9, 0, 0)", "equivalent_wavevectors": 6, "frequency_cm-1": 25, "speed_km_per_s": 3.3, "lifetime_ps": 9.3, "percent_of_heat": 2.7}, {"branch": 2, "at": "q = (1/9, 0, 1/5)", "equivalent_wavevectors": 6, "frequency_cm-1": 30, "speed_km_per_s": 3.3, "lifetime_ps": 12, "percent_of_heat": 2.6}, {"branch": 1, "at": "q = (0, 1/9, 1/5)", "equivalent_wavevectors": 6, "frequency_cm-1": 26, "speed_km_per_s": 2.9, "lifetime_ps": 12, "percent_of_heat": 2.0}, {"branch": 2, "at": "q = (0, 1/9, 1/5)", "equivalent_wavevectors": 6, "frequency_cm-1": 27, "speed_km_per_s": 2.9, "lifetime_ps": 9.9, "percent_of_heat": 1.7}, {"branch": 1, "at": "q = (1/9, 0, 1/5)", "equivalent_wavevectors": 6, "frequency_cm-1": 28, "speed_km_per_s": 3.0, "lifetime_ps": 8.6, "percent_of_heat": 1.5}, {"branch": 3, "at": "q = (1/9, 0, 0)", "equivalent_wavevectors": 6, "frequency_cm-1": 44, "speed_km_per_s": 5.5, "lifetime_ps": 1.8, "percent_of_heat": 1.4}, {"branch": 1, "at": "q = (0, 0, 1/5)", "equivalent_wavevectors": 2, "frequency_cm-1": 16, "speed_km_per_s": 3.2, "lifetime_ps": 16, "percent_of_heat": 0.9}], "heat_capacity_weighted_anharmonic_linewidth_percent_of_frequency": 5.1, "that_linewidth_without_four_phonon_scattering_percent": 2.9, "cubic_forces_at_classical_thermal_displacements_percent_of_harmonic": 15, "four_phonon_percent_of_heat_carrying_phonons_scattering": 33, "tunnelling_percent_of_conductivity": 25}, "ground_state": {"method": "r²SCAN", "program": "dft", "energy_above_hull_meV_per_atom": 8, "magnetic_order": "none"}, "notes_on_the_results": {"notes": ["The conductivity would be 70% higher without four-phonon scattering, and 1% lower in the relaxation-time approximation. The rise without four-phonon scattering is more than those collisions' share suggests, partly since it rests on modes with little other scattering, which are sampled coarsely.", "Our own correction for the longest sound waves, which phono3py's mesh samples poorly, gives 5% of the conductivity.", "The grains' walls are taken to scatter every phonon. The conductivity in grains includes 0.44 W/(m K) of tunnelling, which was calculated again with the walls' scattering added to the modes' widths. The values by axis within one grain include tunnelling.", "Tunnelling isn't calculated again for the mean values without four-phonon scattering and with one isotope of each element, but is held at 0.44 W/(m K).", "By the fitted force constants, the lowest optical mode at Γ is 50 cm⁻¹, with 72% of its kinetic energy on O and 28% on La; and the lowest mode of the waves that double the cell, at q = (0, 1/2, 1), is 66 cm⁻¹, with 80% of its kinetic energy on La and 20% on O. A mode can be low because its atoms are heavy, so these shares needn't show which atom is held most loosely.", "At 300 K its phonons are strongly damped. Heat then also shifts their frequencies, which is left out, and can change the value by a third or more.", "A separate calculation of its harmonic spectrum, by frozen waves, found no imaginary mode at its own wavevectors.", "The remaining notes are on the crystal's structure and ground state.", "The crystal lies 8 meV per atom above another structure of this formula, one built by analogy with a form of Pr₂MgPtO₆, in space group P2_1/c."]}, "run_times": {"this_property": ["Drawing of randomly displaced supercells: 2 s on 4 vCPUs (Intel Xeon).", "r²SCAN single point, 24 runs (50 atoms): from 8 s (9 k-points) to 15 s (16 k-points) on 16 vCPUs (AMD EPYC), summing to 4.0 min.", "r²SCAN single point, 122 runs: from 11 s (30 atoms, 12 k-points) to 32 s (40 atoms, 12 k-points) on 4 vCPUs (AMD EPYC), summing to 42 min.", "r²SCAN DFPT permittivity and Born charges with their ground state (10 atoms, 5×5×5 k-mesh, further k-points of its own for the field's response): 12 s on 16 vCPUs (AMD EPYC).", "phono3py and FourPhonon, phonon Boltzmann transport with three-phonon scattering and randomly sampled four-phonon processes, after a fit of force constants to given forces (10 atoms, 1,215 three-phonon q-points): 5.3 min on 16 vCPUs (AMD EPYC).", "Together these used 5.4 vCPU-hours."]}}